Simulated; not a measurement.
{"subject": "a clean grain boundary", "material": "Nb (bcc)", "boundary": "Σ9 (221)[1-10] symmetric tilt boundary", "method": "Plane-wave PAW DFT in our DFT code, at 0 K, without vibrations or spin–orbit coupling. The cell is a periodic bicrystal of 52 atoms, with two equivalent boundaries about 14 Å apart. r²SCAN relaxed its atoms (to 0.01 eV/Å, from a shaken start in place of the program's test for saddles) and its third vector, with the other two held at r²SCAN's bulk lattice. The boundary's energy is the bicrystal's excess over the perfect crystal, on the same k-points in the plane. The work of separation is the energy to part one boundary into two faces in the same repeat, so it has no plastic work and no larger reconstruction. The faces are as the cut leaves them, and may keep part of the boundary. r²SCAN relaxed the faces on a coarser mesh, and their energy is on the bicrystal's. The values in PBEsol and RPBE are single points on r²SCAN's structures, scaled evenly to each method's own bulk volume. The bicrystal's mesh has 102 k-points, a Gaussian smearing of 0.15 eV is extrapolated to none, and the smooth cutoff's middle is 450 eV in r²SCAN, 450 eV in PBEsol and 450 eV in RPBE. The search for lower electronic states was on for these energies.", "search": "Potentials only proposed the structures. 2,235 trials, many with annealing, varied the grains' slide and the boundary's number of atoms, in repeats of up to 2 coincidence cells. Most ran on the learned potential NEP89, and the learned potential PET-MAD ranked the best. The first two searches, which were independent, ended on the same energy. r²SCAN relaxed 3 candidates, and this is the lowest that ended soundly, or the simplest within 0.003 J/m² plus 0.7% of it. The cut is the weakest that the potential found among 33 flat and wavy ones.", "lab_check": "This sort missed its lab check, of clean boundaries in metals. The median of three of our higher-energy boundaries stood for a polycrystal. The energies were measured hot, and ours are at 0 K. Works of separation are unchecked.", "our_tests": "These are of samples from all our crystals. Of 62 boundaries searched again, about three times as long and from other seeds, 4 fell by 3 to 5% in energy and no other by over 1%. In 30, grains 1.7 times as thick changed the energy by 1.3% on average (at most 6.5%), and the excess volume by 0.03 Å (10% of its mean). Relaxing 13 again, with no symmetry and the program's own tolerances and test for saddles, left 12 within 0.5%, while one grain of the other transformed. On six, VASP's r²SCAN was within 3% of our DFT code's in the work of separation, and in the energy within 4%, or 0.003 J/m² for a twin of 0.02.", "geometry": {"relation": "The upper grain is the lower one turned by 180° about the boundary's normal.", "disorientation_deg": 38.9, "lower_grain's_directions": {"x": "[1-10]", "y": "[11-4]"}, "r²SCAN_lattice_constants_A": [3.303, 3.303, 3.303], "in_series": ["symmetric tilt about [1-10], at 141.1° (the tilt angle, which is 0° on (001))", "the misorientation of the (114) twin, on other planes through [1-10], at 90.0° (the plane's inclination to (114))"]}, "boundary_energy_J_m2": {"r²SCAN": 1.252, "PBEsol": 1.329, "RPBE": 1.203}, "work_of_separation_J_m2": {"r²SCAN": 3.67, "PBEsol": 3.84, "RPBE": 3.12}, "agreement": "The methods agree on the sign of the boundary's energy, and span 10% of r²SCAN's value. The methods agree on the sign of the work of separation, and span 20% of r²SCAN's value.", "r²SCAN_plain_faces": {"about": "r²SCAN relaxed the perfect crystal's slab, 14 Å thick or more and in its smallest repeat, at the flat cut on this plane that the potential found weakest. Where the grains' planes differ, it's the mean of their two slabs. The work to those faces is the work of that cleaving less the boundary's energy.", "work_of_cleaving_the_perfect_crystal_J_m2": 4.95, "work_of_separation_to_those_faces_J_m2": 3.7}, "r²SCAN_form": {"about": "A bond joins atoms within 3.99 Å. An atom is disturbed if its nearest shells, of twelve or more atoms, lie, as a root mean square, over a tenth of the shortest bond from their places in either grain. A hole's radius is the distance from its middle to the nearest nucleus. Counts are for one boundary.", "excess_volume_A3_per_A2": 0.09, "repeat_in_coincidence_cells": 1, "repeat's_area_A2": 32.7, "the_boundary's_plane_is": "a mirror", "disturbed_atoms_per_nm2": 21.4, "net_bonds_missing_per_nm2": 6.1, "bonds_cut_in_separation_per_nm2": 55.0, "shortest_distances_A": {"bicrystal": {"Nb–Nb": 2.5}, "bulk": {"Nb–Nb": 2.86}}, "roomiest_hole's_radius_A": {"bicrystal": 2.09, "bulk": 1.85}}, "r²SCAN_sites": {"about": "The 8 most disturbed of the boundary's unlike sites, and then the bulk's.", "columns": ["element", "height_over_the_boundary_A", "in_each_repeat", "bonds", "shortest_bond_A", "mean_bond_A", "voronoi_volume_A3", "bader_charge_e"], "rows": [["Nb", 0.0, 1, 11, 2.5, 2.85, 16.4, -0.34], ["Nb", 0.0, 1, 17, 2.79, 3.29, 21.0, 0.28], ["Nb", 0.0, 1, 14, 2.79, 3.08, 18.4, -0.02], ["Nb", 1.32, 2, 12, 2.63, 2.96, 17.6, -0.17], ["Nb", 1.63, 2, 14, 2.82, 3.08, 19.0, 0.1], ["Nb", 2.39, 2, 14, 2.5, 3.07, 18.0, 0.01], ["Nb", 2.78, 2, 14, 2.7, 3.1, 18.0, -0.09], ["Nb", 3.29, 2, 14, 2.82, 3.06, 18.6, 0.11], ["Nb", "bulk", null, 14, 2.86, 3.05, 18.0, 0.0]]}, "r²SCAN_other_forms": [{"repeat_in_coincidence_cells": 2, "boundary_energy_J_m2": 1.272, "excess_volume_A3_per_A2": 0.12}, {"repeat_in_coincidence_cells": 1, "boundary_energy_J_m2": 1.276, "excess_volume_A3_per_A2": 0.11}], "r²SCAN_structure": {"about": "The relaxed bicrystal, in Cartesian Å. One boundary lies at z = 14.40, and the other at about 0.", "cell": [[4.672, 0.0, 0.0], [-2.336, 7.008, 0.0], [0.0, 0.0, 28.809]], "atoms": ["Nb 2.34 4.53 0.00", "Nb 0.00 6.06 0.00", "Nb 0.00 0.61 0.00", "Nb 0.00 3.13 1.32", "Nb 2.34 1.57 1.63", "Nb 2.34 6.90 2.39", "Nb 0.00 5.39 2.78", "Nb 2.34 3.85 3.29", "Nb 0.00 2.31 3.95", "Nb 2.34 0.76 4.44", "Nb 2.34 6.20 5.01", "Nb 0.00 4.63 5.52", "Nb 2.34 3.11 6.13", "Nb 0.00 1.56 6.66", "Nb 2.34 0.00 7.20", "Nb 2.34 5.45 7.74", "Nb 0.00 3.90 8.28", "Nb 2.34 2.38 8.89", "Nb 0.00 0.81 9.39", "Nb 0.00 6.24 9.97", "Nb 2.34 4.69 10.46", "Nb 0.00 3.15 11.11", "Nb 2.34 1.62 11.62", "Nb 0.00 0.10 12.01", "Nb 0.00 5.44 12.77", "Nb 2.34 3.88 13.09", "Nb 0.00 2.47 14.40", "Nb 2.34 0.95 14.40", "Nb 2.34 6.40 14.40", "Nb 2.34 3.88 15.72", "Nb 0.00 5.44 16.04", "Nb 0.00 0.10 16.80", "Nb 2.34 1.62 17.19", "Nb 0.00 3.15 17.70", "Nb 2.34 4.69 18.35", "Nb 0.00 6.24 18.84", "Nb 0.00 0.81 19.42", "Nb 2.34 2.38 19.92", "Nb 0.00 3.90 20.53", "Nb 2.34 5.45 21.06", "Nb 2.34 0.00 21.61", "Nb 0.00 1.56 22.15", "Nb 2.34 3.11 22.68", "Nb 0.00 4.63 23.29", "Nb 2.34 6.20 23.80", "Nb 2.34 0.76 24.37", "Nb 0.00 2.31 24.86", "Nb 2.34 3.85 25.52", "Nb 0.00 5.39 26.02", "Nb 2.34 6.90 26.42", "Nb 2.34 1.57 27.18", "Nb 0.00 3.13 27.49"]}, "run_times": ["search for the boundary's low forms, on the learned potential NEP89 (in LAMMPS) and the learned potential PET-MAD, 2 runs: 349 to 767 s each on 16 vCPUs (AMD EPYC, Intel Xeon).", "r²SCAN relaxation of the bulk, in our DFT code (1 atoms): 16 s on 16 vCPUs (AMD EPYC).", "r²SCAN relaxation of one form of the boundary, with single points of it and of the perfect crystal, in our DFT code, 3 runs (52 to 90 atoms): 272 to 1,303 s each on 16 vCPUs (AMD EPYC 9755, Intel Xeon Platinum 8488C).", "r²SCAN single points of the bicrystal and the perfect crystal, in our DFT code, 3 runs (52 to 90 atoms): 375 to 1,516 s each on 16 vCPUs (AMD EPYC, Intel Xeon).", "search for the weakest cut, on the learned potential PET-MAD (52 atoms): 52 s on 16 vCPUs (AMD EPYC).", "r²SCAN relaxation and single point of the cleaved cell, in our DFT code, 2 runs (26 to 52 atoms): 187 to 1,095 s each on 16 vCPUs (AMD EPYC, Intel Xeon).", "PBEsol relaxation of the bulk, in our DFT code (1 atoms): 12 s on 16 vCPUs (AMD EPYC).", "PBEsol single points of the bicrystal and the perfect crystal, in our DFT code (52 atoms): 177 s on 16 vCPUs (Intel Xeon).", "PBEsol single point of the cleaved cell, in our DFT code (52 atoms): 447 s on 16 vCPUs (Intel Xeon).", "RPBE relaxation of the bulk, in our DFT code (1 atoms): 12 s on 16 vCPUs (AMD EPYC).", "RPBE single points of the bicrystal and the perfect crystal, in our DFT code (52 atoms): 185 s on 16 vCPUs (Intel Xeon).", "RPBE single point of the cleaved cell, in our DFT code (52 atoms): 286 s on 16 vCPUs (AMD EPYC).", "search for the perfect crystal's weakest flat cut, on the learned potential PET-MAD (26 atoms): 20 s on 8 vCPUs (AMD EPYC)."]}